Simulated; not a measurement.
{"series": "A molecule breaks one of a surface atom's bonds (the etchant: HCl; the proton's relay: none; the surface: amorphous SiO₂ with 1.4 free OH per nm²; the site: 1; the atom's end groups at first: F; the kind of bond: one to the solid; the earlier steps' gas: HF)", "what_changes": "the number of earlier steps on that atom", "about": "These values are gathered from the members' own records, and the series may have further members that aren't given here. A pair of members is compared in the methods that have both. The methods disagree on it if two put it in opposite orders, each by more than any stated margin, and it's otherwise too close to tell if one is within that margin. Signs are counted likewise. A percentage is null where the mean size is within the margin. Agreement between methods doesn't show that they're right.", "quantities": [{"quantity": "the barrier from the lowest earlier minimum on the surface to the saddle, in eV", "methods_and_checks": ["Plane-wave PAW DFT on slabs in VASP 6.6.1, with no zero-point terms. A learned potential proposed the structures, r²SCAN+rVV10 converged them, and any other method is a single point on those. Where 17 saddles from the same search were set against experiments, mostly for small molecules on silicon and metals, r²SCAN+rVV10's energy from the gas was off by 0.38 eV on average (70% of their mean size), and too low in 16. Against seven measured activation energies of eliminations from silanes, halodisilanes and germanes in the gas, r²SCAN+rVV10 with zero-point terms was off by 0.18 eV on average (8%), and missed our mark on the changes between like reactions (0.28 eV off, or about 100% of their mean size). On those molecules ωB97M-V (7%) and CCSD(T) (5%) met our marks. The highest step of one atom's removal didn't predict the measured activation energies of eight whole etches of Si and SiO₂, and missed our mark. Three of those, all by halogens or their atoms, had a stage for which no path to a stable product was found, and the other five were off by 0.8 eV on average (about 80%). These checks, and any counts of repeated searches, are from calculations in our DFT code, another code. The quickest 26 of 28 steps that were searched afresh in both codes had the same sort of outcome, though in one a search found only a part of the path. Their r²SCAN+rVV10 barriers and other energies differed by a mean 0.018 eV (under 2%), and by at most 0.05 eV but for two reaction energies (0.13 and 0.28 eV), whose searches probably found different products. The other 2 weren't compared. RPBE has no dispersion term, so can put a state that dispersion binds, as it does a large adsorbed molecule, far too high. The methods' agreement is therefore also counted without it. A value “on a cluster” is a hybrid's on the slab, corrected to the named method on a cluster that is cut from it, and so isn't independent of that hybrid's."], "members": [{"member": "0, (*O)₃SiF, bond to *O (a back bond)", "note": "Its own record lists a doubt. It counts from an adsorbed form off the path, in which the gas lies 5.2 Å from the nearest of the surface's reacting atoms, and 0.10 eV of it in r²SCAN+rVV10 is only the rise from there to the path's start.", "r²SCAN+rVV10": 0.88, "CCSD(T) on a cluster": 1.16, "HSE06-D3(BJ)": 0.97, "rev-vdW-DF2": 0.94, "RPBE": 1.29, "ωB97M-V on a cluster": 1.04}, {"member": "1, (*O)₂SiF₂, bond to *O (a back bond)", "note": "Its own record lists a doubt.", "r²SCAN+rVV10": 1.31, "HSE06-D3(BJ)": 1.35, "rev-vdW-DF2": 1.26, "RPBE": 1.53, "ωB97M-V on a cluster": 1.31}, {"member": "2, (*O)SiF₃, bond to *O (a back bond)", "note": "Its own record lists a doubt.", "r²SCAN+rVV10": 1.26, "CCSD(T) on a cluster": 1.52, "HSE06-D3(BJ)": 1.32, "rev-vdW-DF2": 1.23, "RPBE": 1.29, "ωB97M-V on a cluster": 1.39}], "agreement": {"margin": 0.03, "all methods but CCSD(T) on a cluster and RPBE and ωB97M-V on a cluster": {"on_each_member's_sign": {"agree": 3, "disagree": 0}, "on_each_pair's_order": {"agree": 2, "disagree": 0, "too_close_to_tell": 1}}, "all methods": {"on_each_member's_sign": {"agree": 3, "disagree": 0}, "on_each_pair's_order": {"agree": 1, "disagree": 1, "too_close_to_tell": 1}}, "HSE06-D3(BJ) against r²SCAN+rVV10": {"on_each_member's_sign": {"agree": 3, "disagree": 0}, "on_each_pair's_order": {"agree": 2, "disagree": 0, "too_close_to_tell": 1}, "mean_difference": 0.0633, "mean_absolute_difference_as_percent_of_the_mean_size": 5.5, "mean_absolute_difference_in_changes_between_members_as_percent_of_their_mean_size": 11.6}, "rev-vdW-DF2 against r²SCAN+rVV10": {"on_each_member's_sign": {"agree": 3, "disagree": 0}, "on_each_pair's_order": {"agree": 2, "disagree": 0, "too_close_to_tell": 1}, "mean_difference": -0.00667, "mean_absolute_difference_as_percent_of_the_mean_size": 4.1, "mean_absolute_difference_in_changes_between_members_as_percent_of_their_mean_size": 25.6}, "RPBE against r²SCAN+rVV10": {"on_each_member's_sign": {"agree": 3, "disagree": 0}, "on_each_pair's_order": {"agree": 2, "disagree": 0, "too_close_to_tell": 1}, "mean_difference": 0.22, "mean_absolute_difference_as_percent_of_the_mean_size": 19.1, "mean_absolute_difference_in_changes_between_members_as_percent_of_their_mean_size": 88.4}, "ωB97M-V on a cluster against r²SCAN+rVV10": {"on_each_member's_sign": {"agree": 3, "disagree": 0}, "on_each_pair's_order": {"agree": 2, "disagree": 1}, "mean_difference": 0.0967, "mean_absolute_difference_as_percent_of_the_mean_size": 8.4, "mean_absolute_difference_in_changes_between_members_as_percent_of_their_mean_size": 37.2}, "CCSD(T) on a cluster against r²SCAN+rVV10": {"on_each_member's_sign": {"agree": 2, "disagree": 0}, "on_each_pair's_order": {"agree": 1, "disagree": 0}, "mean_difference": 0.27, "mean_absolute_difference_as_percent_of_the_mean_size": 25.2, "mean_absolute_difference_in_changes_between_members_as_percent_of_their_mean_size": 5.3}}}, {"quantity": "the largest rise on the whole way from the reactants to the products, any desorption included, in eV", "methods_and_checks": ["Plane-wave PAW DFT on slabs in VASP 6.6.1, with no zero-point terms. A learned potential proposed the structures, r²SCAN+rVV10 converged them, and any other method is a single point on those. Where 17 saddles from the same search were set against experiments, mostly for small molecules on silicon and metals, r²SCAN+rVV10's energy from the gas was off by 0.38 eV on average (70% of their mean size), and too low in 16. Against seven measured activation energies of eliminations from silanes, halodisilanes and germanes in the gas, r²SCAN+rVV10 with zero-point terms was off by 0.18 eV on average (8%), and missed our mark on the changes between like reactions (0.28 eV off, or about 100% of their mean size). On those molecules ωB97M-V (7%) and CCSD(T) (5%) met our marks. The highest step of one atom's removal didn't predict the measured activation energies of eight whole etches of Si and SiO₂, and missed our mark. Three of those, all by halogens or their atoms, had a stage for which no path to a stable product was found, and the other five were off by 0.8 eV on average (about 80%). These checks, and any counts of repeated searches, are from calculations in our DFT code, another code. The quickest 26 of 28 steps that were searched afresh in both codes had the same sort of outcome, though in one a search found only a part of the path. Their r²SCAN+rVV10 barriers and other energies differed by a mean 0.018 eV (under 2%), and by at most 0.05 eV but for two reaction energies (0.13 and 0.28 eV), whose searches probably found different products. The other 2 weren't compared. RPBE has no dispersion term, so can put a state that dispersion binds, as it does a large adsorbed molecule, far too high. The methods' agreement is therefore also counted without it. A value “on a cluster” is a hybrid's on the slab, corrected to the named method on a cluster that is cut from it, and so isn't independent of that hybrid's."], "members": [{"member": "0, (*O)₃SiF, bond to *O (a back bond)", "note": "Its own record lists a doubt. It counts from an adsorbed form off the path, in which the gas lies 5.2 Å from the nearest of the surface's reacting atoms, and 0.10 eV of it in r²SCAN+rVV10 is only the rise from there to the path's start.", "r²SCAN+rVV10": 0.88, "CCSD(T) on a cluster": 1.16, "HSE06-D3(BJ)": 0.97, "rev-vdW-DF2": 0.94, "RPBE": 1.3, "ωB97M-V on a cluster": 1.04}, {"member": "1, (*O)₂SiF₂, bond to *O (a back bond)", "note": "Its own record lists a doubt.", "r²SCAN+rVV10": 1.31, "HSE06-D3(BJ)": 1.35, "rev-vdW-DF2": 1.26, "RPBE": 1.75, "ωB97M-V on a cluster": 1.31}, {"member": "2, (*O)SiF₃, bond to *O (a back bond)", "note": "Its own record lists a doubt.", "r²SCAN+rVV10": 1.26, "CCSD(T) on a cluster": 1.52, "HSE06-D3(BJ)": 1.32, "rev-vdW-DF2": 1.23, "RPBE": 1.4, "ωB97M-V on a cluster": 1.39}], "agreement": {"margin": 0.03, "all methods but CCSD(T) on a cluster and RPBE and ωB97M-V on a cluster": {"on_each_member's_sign": {"agree": 3, "disagree": 0}, "on_each_pair's_order": {"agree": 2, "disagree": 0, "too_close_to_tell": 1}}, "all methods": {"on_each_member's_sign": {"agree": 3, "disagree": 0}, "on_each_pair's_order": {"agree": 2, "disagree": 1}}, "HSE06-D3(BJ) against r²SCAN+rVV10": {"on_each_member's_sign": {"agree": 3, "disagree": 0}, "on_each_pair's_order": {"agree": 2, "disagree": 0, "too_close_to_tell": 1}, "mean_difference": 0.0633, "mean_absolute_difference_as_percent_of_the_mean_size": 5.5, "mean_absolute_difference_in_changes_between_members_as_percent_of_their_mean_size": 11.6}, "rev-vdW-DF2 against r²SCAN+rVV10": {"on_each_member's_sign": {"agree": 3, "disagree": 0}, "on_each_pair's_order": {"agree": 2, "disagree": 0, "too_close_to_tell": 1}, "mean_difference": -0.00667, "mean_absolute_difference_as_percent_of_the_mean_size": 4.1, "mean_absolute_difference_in_changes_between_members_as_percent_of_their_mean_size": 25.6}, "RPBE against r²SCAN+rVV10": {"on_each_member's_sign": {"agree": 3, "disagree": 0}, "on_each_pair's_order": {"agree": 3, "disagree": 0}, "mean_difference": 0.333, "mean_absolute_difference_as_percent_of_the_mean_size": 29.0, "mean_absolute_difference_in_changes_between_members_as_percent_of_their_mean_size": 69.8}, "ωB97M-V on a cluster against r²SCAN+rVV10": {"on_each_member's_sign": {"agree": 3, "disagree": 0}, "on_each_pair's_order": {"agree": 2, "disagree": 1}, "mean_difference": 0.0967, "mean_absolute_difference_as_percent_of_the_mean_size": 8.4, "mean_absolute_difference_in_changes_between_members_as_percent_of_their_mean_size": 37.2}, "CCSD(T) on a cluster against r²SCAN+rVV10": {"on_each_member's_sign": {"agree": 2, "disagree": 0}, "on_each_pair's_order": {"agree": 1, "disagree": 0}, "mean_difference": 0.27, "mean_absolute_difference_as_percent_of_the_mean_size": 25.2, "mean_absolute_difference_in_changes_between_members_as_percent_of_their_mean_size": 5.3}}}, {"quantity": "the saddle's energy from the gas, in eV", "methods_and_checks": ["Plane-wave PAW DFT on slabs in VASP 6.6.1, with no zero-point terms. A learned potential proposed the structures, r²SCAN+rVV10 converged them, and any other method is a single point on those. Where 17 saddles from the same search were set against experiments, mostly for small molecules on silicon and metals, r²SCAN+rVV10's energy from the gas was off by 0.38 eV on average (70% of their mean size), and too low in 16. Against seven measured activation energies of eliminations from silanes, halodisilanes and germanes in the gas, r²SCAN+rVV10 with zero-point terms was off by 0.18 eV on average (8%), and missed our mark on the changes between like reactions (0.28 eV off, or about 100% of their mean size). On those molecules ωB97M-V (7%) and CCSD(T) (5%) met our marks. The highest step of one atom's removal didn't predict the measured activation energies of eight whole etches of Si and SiO₂, and missed our mark. Three of those, all by halogens or their atoms, had a stage for which no path to a stable product was found, and the other five were off by 0.8 eV on average (about 80%). These checks, and any counts of repeated searches, are from calculations in our DFT code, another code. The quickest 26 of 28 steps that were searched afresh in both codes had the same sort of outcome, though in one a search found only a part of the path. Their r²SCAN+rVV10 barriers and other energies differed by a mean 0.018 eV (under 2%), and by at most 0.05 eV but for two reaction energies (0.13 and 0.28 eV), whose searches probably found different products. The other 2 weren't compared. RPBE has no dispersion term, so can put a state that dispersion binds, as it does a large adsorbed molecule, far too high. The methods' agreement is therefore also counted without it. A value “on a cluster” is a hybrid's on the slab, corrected to the named method on a cluster that is cut from it, and so isn't independent of that hybrid's."], "members": [{"member": "0, (*O)₃SiF, bond to *O (a back bond)", "note": "Its own record lists a doubt.", "r²SCAN+rVV10": 0.46, "CCSD(T) on a cluster": 0.76, "HSE06-D3(BJ)": 0.55, "rev-vdW-DF2": 0.55, "RPBE": 1.3, "ωB97M-V on a cluster": 0.63}, {"member": "1, (*O)₂SiF₂, bond to *O (a back bond)", "note": "Its own record lists a doubt.", "r²SCAN+rVV10": 0.92, "HSE06-D3(BJ)": 0.97, "rev-vdW-DF2": 0.9, "RPBE": 1.75, "ωB97M-V on a cluster": 0.96}, {"member": "2, (*O)SiF₃, bond to *O (a back bond)", "note": "Its own record lists a doubt.", "r²SCAN+rVV10": 0.84, "CCSD(T) on a cluster": 1.16, "HSE06-D3(BJ)": 0.93, "rev-vdW-DF2": 0.86, "RPBE": 1.4, "ωB97M-V on a cluster": 1.01}], "agreement": {"margin": 0.03, "all methods but CCSD(T) on a cluster and RPBE and ωB97M-V on a cluster": {"on_each_member's_sign": {"agree": 3, "disagree": 0}, "on_each_pair's_order": {"agree": 3, "disagree": 0}}, "all methods": {"on_each_member's_sign": {"agree": 3, "disagree": 0}, "on_each_pair's_order": {"agree": 2, "disagree": 1}}, "HSE06-D3(BJ) against r²SCAN+rVV10": {"on_each_member's_sign": {"agree": 3, "disagree": 0}, "on_each_pair's_order": {"agree": 3, "disagree": 0}, "mean_difference": 0.0767, "mean_absolute_difference_as_percent_of_the_mean_size": 10.4, "mean_absolute_difference_in_changes_between_members_as_percent_of_their_mean_size": 8.7}, "rev-vdW-DF2 against r²SCAN+rVV10": {"on_each_member's_sign": {"agree": 3, "disagree": 0}, "on_each_pair's_order": {"agree": 3, "disagree": 0}, "mean_difference": 0.03, "mean_absolute_difference_as_percent_of_the_mean_size": 5.9, "mean_absolute_difference_in_changes_between_members_as_percent_of_their_mean_size": 23.9}, "RPBE against r²SCAN+rVV10": {"on_each_member's_sign": {"agree": 3, "disagree": 0}, "on_each_pair's_order": {"agree": 3, "disagree": 0}, "mean_difference": 0.743, "mean_absolute_difference_as_percent_of_the_mean_size": 100.5, "mean_absolute_difference_in_changes_between_members_as_percent_of_their_mean_size": 60.9}, "ωB97M-V on a cluster against r²SCAN+rVV10": {"on_each_member's_sign": {"agree": 3, "disagree": 0}, "on_each_pair's_order": {"agree": 2, "disagree": 1}, "mean_difference": 0.127, "mean_absolute_difference_as_percent_of_the_mean_size": 17.1, "mean_absolute_difference_in_changes_between_members_as_percent_of_their_mean_size": 28.3}, "CCSD(T) on a cluster against r²SCAN+rVV10": {"on_each_member's_sign": {"agree": 2, "disagree": 0}, "on_each_pair's_order": {"agree": 1, "disagree": 0}, "mean_difference": 0.31, "mean_absolute_difference_as_percent_of_the_mean_size": 47.7, "mean_absolute_difference_in_changes_between_members_as_percent_of_their_mean_size": 5.3}}}, {"quantity": "the adsorption energy, in eV", "methods_and_checks": ["Plane-wave PAW DFT on slabs in VASP 6.6.1, with no zero-point terms. A learned potential proposed the structures, r²SCAN+rVV10 converged them, and any other method is a single point on those. Where 17 saddles from the same search were set against experiments, mostly for small molecules on silicon and metals, r²SCAN+rVV10's energy from the gas was off by 0.38 eV on average (70% of their mean size), and too low in 16. Against seven measured activation energies of eliminations from silanes, halodisilanes and germanes in the gas, r²SCAN+rVV10 with zero-point terms was off by 0.18 eV on average (8%), and missed our mark on the changes between like reactions (0.28 eV off, or about 100% of their mean size). On those molecules ωB97M-V (7%) and CCSD(T) (5%) met our marks. The highest step of one atom's removal didn't predict the measured activation energies of eight whole etches of Si and SiO₂, and missed our mark. Three of those, all by halogens or their atoms, had a stage for which no path to a stable product was found, and the other five were off by 0.8 eV on average (about 80%). These checks, and any counts of repeated searches, are from calculations in our DFT code, another code. The quickest 26 of 28 steps that were searched afresh in both codes had the same sort of outcome, though in one a search found only a part of the path. Their r²SCAN+rVV10 barriers and other energies differed by a mean 0.018 eV (under 2%), and by at most 0.05 eV but for two reaction energies (0.13 and 0.28 eV), whose searches probably found different products. The other 2 weren't compared. RPBE has no dispersion term, so can put a state that dispersion binds, as it does a large adsorbed molecule, far too high. The methods' agreement is therefore also counted without it. A value “on a cluster” is a hybrid's on the slab, corrected to the named method on a cluster that is cut from it, and so isn't independent of that hybrid's."], "members": [{"member": "0, (*O)₃SiF, bond to *O (a back bond)", "note": "Its own record lists a doubt.", "r²SCAN+rVV10": -0.42, "CCSD(T) on a cluster": -0.4, "HSE06-D3(BJ)": -0.42, "rev-vdW-DF2": -0.38, "RPBE": 0.12, "ωB97M-V on a cluster": -0.41}, {"member": "1, (*O)₂SiF₂, bond to *O (a back bond)", "note": "Its own record lists a doubt.", "r²SCAN+rVV10": -0.39, "HSE06-D3(BJ)": -0.38, "rev-vdW-DF2": -0.36, "RPBE": 0.22, "ωB97M-V on a cluster": -0.35}, {"member": "2, (*O)SiF₃, bond to *O (a back bond)", "note": "Its own record lists a doubt.", "r²SCAN+rVV10": -0.41, "CCSD(T) on a cluster": -0.37, "HSE06-D3(BJ)": -0.39, "rev-vdW-DF2": -0.37, "RPBE": 0.11, "ωB97M-V on a cluster": -0.38}], "agreement": {"margin": 0.03, "all methods but CCSD(T) on a cluster and RPBE and ωB97M-V on a cluster": {"on_each_member's_sign": {"agree": 3, "disagree": 0}, "on_each_pair's_order": {"agree": 0, "disagree": 0, "too_close_to_tell": 3}}, "all methods": {"on_each_member's_sign": {"agree": 0, "disagree": 3}, "on_each_pair's_order": {"agree": 0, "disagree": 0, "too_close_to_tell": 3}}, "HSE06-D3(BJ) against r²SCAN+rVV10": {"on_each_member's_sign": {"agree": 3, "disagree": 0}, "on_each_pair's_order": {"agree": 0, "disagree": 0, "too_close_to_tell": 3}, "mean_difference": 0.01, "mean_absolute_difference_as_percent_of_the_mean_size": 2.5, "mean_absolute_difference_in_changes_between_members_as_percent_of_their_mean_size": null}, "rev-vdW-DF2 against r²SCAN+rVV10": {"on_each_member's_sign": {"agree": 3, "disagree": 0}, "on_each_pair's_order": {"agree": 0, "disagree": 0, "too_close_to_tell": 3}, "mean_difference": 0.0367, "mean_absolute_difference_as_percent_of_the_mean_size": 9.0, "mean_absolute_difference_in_changes_between_members_as_percent_of_their_mean_size": null}, "RPBE against r²SCAN+rVV10": {"on_each_member's_sign": {"agree": 0, "disagree": 3}, "on_each_pair's_order": {"agree": 0, "disagree": 0, "too_close_to_tell": 3}, "mean_difference": 0.557, "mean_absolute_difference_as_percent_of_the_mean_size": 136.9, "mean_absolute_difference_in_changes_between_members_as_percent_of_their_mean_size": null}, "ωB97M-V on a cluster against r²SCAN+rVV10": {"on_each_member's_sign": {"agree": 3, "disagree": 0}, "on_each_pair's_order": {"agree": 0, "disagree": 0, "too_close_to_tell": 3}, "mean_difference": 0.0267, "mean_absolute_difference_as_percent_of_the_mean_size": 6.6, "mean_absolute_difference_in_changes_between_members_as_percent_of_their_mean_size": null}, "CCSD(T) on a cluster against r²SCAN+rVV10": {"on_each_member's_sign": {"agree": 2, "disagree": 0}, "on_each_pair's_order": {"agree": 0, "disagree": 0, "too_close_to_tell": 1}, "mean_difference": 0.03, "mean_absolute_difference_as_percent_of_the_mean_size": 7.2, "mean_absolute_difference_in_changes_between_members_as_percent_of_their_mean_size": null}}}, {"quantity": "the reaction energy, in eV", "methods_and_checks": ["Plane-wave PAW DFT on slabs in VASP 6.6.1, with no zero-point terms. A learned potential proposed the structures, r²SCAN+rVV10 converged them, and any other method is a single point on those. Where 17 saddles from the same search were set against experiments, mostly for small molecules on silicon and metals, r²SCAN+rVV10's energy from the gas was off by 0.38 eV on average (70% of their mean size), and too low in 16. Against seven measured activation energies of eliminations from silanes, halodisilanes and germanes in the gas, r²SCAN+rVV10 with zero-point terms was off by 0.18 eV on average (8%), and missed our mark on the changes between like reactions (0.28 eV off, or about 100% of their mean size). On those molecules ωB97M-V (7%) and CCSD(T) (5%) met our marks. The highest step of one atom's removal didn't predict the measured activation energies of eight whole etches of Si and SiO₂, and missed our mark. Three of those, all by halogens or their atoms, had a stage for which no path to a stable product was found, and the other five were off by 0.8 eV on average (about 80%). These checks, and any counts of repeated searches, are from calculations in our DFT code, another code. The quickest 26 of 28 steps that were searched afresh in both codes had the same sort of outcome, though in one a search found only a part of the path. Their r²SCAN+rVV10 barriers and other energies differed by a mean 0.018 eV (under 2%), and by at most 0.05 eV but for two reaction energies (0.13 and 0.28 eV), whose searches probably found different products. The other 2 weren't compared. RPBE has no dispersion term, so can put a state that dispersion binds, as it does a large adsorbed molecule, far too high. The methods' agreement is therefore also counted without it. A value “on a cluster” is a hybrid's on the slab, corrected to the named method on a cluster that is cut from it, and so isn't independent of that hybrid's."], "members": [{"member": "0, (*O)₃SiF, bond to *O (a back bond)", "note": "Its own record lists a doubt. It's to the lowest product found. The path's own is -1.20 eV in r²SCAN+rVV10.", "r²SCAN+rVV10": -1.31, "HSE06-D3(BJ)": -1.33, "rev-vdW-DF2": -1.07, "RPBE": -0.66}, {"member": "1, (*O)₂SiF₂, bond to *O (a back bond)", "note": "Its own record lists a doubt. It's to the lowest product found, which is at another bond or site than the path. The path's own is +0.21 eV in r²SCAN+rVV10.", "r²SCAN+rVV10": -0.32, "HSE06-D3(BJ)": -0.39, "rev-vdW-DF2": -0.4, "RPBE": -0.32}, {"member": "2, (*O)SiF₃, bond to *O (a back bond)", "note": "Its own record lists a doubt.", "r²SCAN+rVV10": 0.59, "CCSD(T) on a cluster": 0.69, "HSE06-D3(BJ)": 0.59, "rev-vdW-DF2": 0.52, "RPBE": 0.13, "ωB97M-V on a cluster": 0.63}], "agreement": {"margin": 0.03, "all methods but RPBE and CCSD(T) on a cluster and ωB97M-V on a cluster": {"on_each_member's_sign": {"agree": 3, "disagree": 0}, "on_each_pair's_order": {"agree": 3, "disagree": 0}}, "all methods": {"on_each_member's_sign": {"agree": 3, "disagree": 0}, "on_each_pair's_order": {"agree": 3, "disagree": 0}}, "HSE06-D3(BJ) against r²SCAN+rVV10": {"on_each_member's_sign": {"agree": 3, "disagree": 0}, "on_each_pair's_order": {"agree": 3, "disagree": 0}, "mean_difference": -0.03, "mean_absolute_difference_as_percent_of_the_mean_size": 4.1, "mean_absolute_difference_in_changes_between_members_as_percent_of_their_mean_size": 3.7}, "rev-vdW-DF2 against r²SCAN+rVV10": {"on_each_member's_sign": {"agree": 3, "disagree": 0}, "on_each_pair's_order": {"agree": 3, "disagree": 0}, "mean_difference": 0.03, "mean_absolute_difference_as_percent_of_the_mean_size": 17.6, "mean_absolute_difference_in_changes_between_members_as_percent_of_their_mean_size": 16.8}, "RPBE against r²SCAN+rVV10": {"on_each_member's_sign": {"agree": 3, "disagree": 0}, "on_each_pair's_order": {"agree": 3, "disagree": 0}, "mean_difference": 0.0633, "mean_absolute_difference_as_percent_of_the_mean_size": 50.0, "mean_absolute_difference_in_changes_between_members_as_percent_of_their_mean_size": 58.4}}}]}